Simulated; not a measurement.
{"series": "Knocking Br, kicked with any ligands of its own, off bare Cu(111), along the normal, after a modification (added Br)", "what_changes": "the coverage, and with it the site", "about": "These values are gathered from the members' own records, and the series may have further members that aren't given here. A pair of members is compared in the methods that have both. The methods disagree on it if two put it in opposite orders, each by more than any stated margin, and it's otherwise too close to tell if one is within that margin. Signs are counted likewise. A percentage is null where the mean size is within the margin. Agreement between methods doesn't show that they're right.", "quantities": [{"quantity": "the least kick that takes it off, in eV", "methods_and_checks": ["Molecular dynamics in r²SCAN in VASP, on few k-points, with each threshold found to within 3%. Where surfaces are compared, each has one site, chosen for its few bonds to the host, and beside a foreign atom if any is. It needn't be the easiest site. A group's atoms all get the same velocity, and the threshold for a recoil of just one of them could be quite different. A sample was searched again in other functionals. Three thresholds in r²SCAN were checked against electron-beam damage. A threshold's largest part is the energy to free an atom, which was checked by 24 elements' cohesive energies, without zero-point or spin–orbit terms. In r²SCAN those are a mean of 0.36 eV (6%) off, and the differences between elements 0.51 eV (25%), of which 94% have the right sign. The three thresholds meet the marks that were set beforehand, but those differences miss theirs, of 20%, so a comparison between elemental solids is rough."], "members": [{"member": "1 in the cell, or 1.5 per nm²: Br from atom 60, with 3 bonds to Cu", "r²SCAN": 3.37}, {"member": "3 in the cell, or 4.6 per nm²: Br from atom 61, with 3 bonds to Cu", "r²SCAN": 3.45}, {"member": "4 in the cell, or 6.1 per nm²: Br from atom 33, with 3 bonds to Cu", "r²SCAN": 3.46}, {"member": "6 in the cell, or 9.1 per nm²: Br from atom 64, with 1 bond to Cu", "r²SCAN": 2.89}, {"member": "9 in the cell, or 13.7 per nm²: Br from atom 62, with 2 bonds to Cu", "note": "After a weaker kick it comes back while moving fast sideways, and might then bounce off.", "r²SCAN": 5.96}, {"member": "12 in the cell, or 18.2 per nm²: Br from atom 65, with 2 bonds to Cu", "note": "A kick of 4.399 eV lifted a chain or cluster that spans the cell. Every cell is kicked alike, so a lone recoil wouldn't do that, and this cell is too small to give its threshold. Its own record lists doubts."}]}, {"quantity": "the frozen removal energy, in eV", "methods_and_checks": ["In VASP, on few k-points. The energy to take the kicked atoms far away with every atom frozen, theirs and the slab's, as single points on the r²SCAN structure. The slab and the free atoms are each neutral, and each the lowest that a few starting spins led to. The other methods start from r²SCAN's electronic states, and only rVV10 has long-range dispersion. Nothing relaxes, so it's more than a desorption energy. It can't be measured."], "members": [{"member": "1 in the cell, or 1.5 per nm²: Br from atom 60, with 3 bonds to Cu", "r²SCAN": 3.22, "r²SCAN+rVV10": 3.4, "PBEsol": 3.38, "RPBE": 2.57}, {"member": "3 in the cell, or 4.6 per nm²: Br from atom 61, with 3 bonds to Cu", "r²SCAN": 3.25, "r²SCAN+rVV10": 3.46, "PBEsol": 3.4, "RPBE": 2.55}, {"member": "4 in the cell, or 6.1 per nm²: Br from atom 33, with 3 bonds to Cu", "r²SCAN": 3.25, "r²SCAN+rVV10": 3.48, "PBEsol": 3.39, "RPBE": 2.53}, {"member": "6 in the cell, or 9.1 per nm²: Br from atom 64, with 1 bond to Cu", "r²SCAN": 2.35, "r²SCAN+rVV10": 2.49, "PBEsol": 2.56, "RPBE": 1.98}, {"member": "9 in the cell, or 13.7 per nm²: Br from atom 62, with 2 bonds to Cu", "r²SCAN": 3.17, "r²SCAN+rVV10": 3.35, "PBEsol": 3.36, "RPBE": 2.58}, {"member": "12 in the cell, or 18.2 per nm²: Br from atom 65, with 2 bonds to Cu", "note": "Its own record lists doubts.", "r²SCAN": 2.93, "r²SCAN+rVV10": 3.12, "PBEsol": 3.21, "RPBE": 2.29}], "agreement": {"margin": 0.1, "all methods": {"on_each_member's_sign": {"agree": 6, "disagree": 0}, "on_each_pair's_order": {"agree": 9, "disagree": 0, "too_close_to_tell": 6}}, "r²SCAN+rVV10 against r²SCAN": {"on_each_member's_sign": {"agree": 6, "disagree": 0}, "on_each_pair's_order": {"agree": 9, "disagree": 0, "too_close_to_tell": 6}, "mean_difference": 0.188, "mean_absolute_difference_as_percent_of_the_mean_size": 6.2, "mean_absolute_difference_in_changes_between_members_as_percent_of_their_mean_size": 10.0}, "PBEsol against r²SCAN": {"on_each_member's_sign": {"agree": 6, "disagree": 0}, "on_each_pair's_order": {"agree": 9, "disagree": 0, "too_close_to_tell": 6}, "mean_difference": 0.188, "mean_absolute_difference_as_percent_of_the_mean_size": 6.2, "mean_absolute_difference_in_changes_between_members_as_percent_of_their_mean_size": 16.5}, "RPBE against r²SCAN": {"on_each_member's_sign": {"agree": 6, "disagree": 0}, "on_each_pair's_order": {"agree": 9, "disagree": 0, "too_close_to_tell": 6}, "mean_difference": -0.612, "mean_absolute_difference_as_percent_of_the_mean_size": 20.2, "mean_absolute_difference_in_changes_between_members_as_percent_of_their_mean_size": 37.9}}}]}